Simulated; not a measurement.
{"formula": "Zn0.75Ni0.25Cr2O4", "space_group": "Fd-3m", "property": "random alloy", "of": {"alloy": "Zn1-xNixCr2O4", "x": 0.25}, "method": {"name": "r²SCAN+U (U = 2.4 eV on Ni and 1 eV on Cr) on a special quasirandom cell of 112 atoms, at 0 K and without the entropy of mixing; the gap is HSE06's without spin–orbit coupling, from that cell's highest filled level to its lowest empty one", "program": "The DFT code, and icet 4.0 for the arrangement", "known_error": "In our tests on 44 magnetic insulators of 3d metals, HSE06 missed the measured gap, mostly an edge of absorption, by 0.7 eV on average, and was usually too wide."}, "notes": ["The gap is that of one small arrangement, whose outermost levels may lie on a few atoms, so it can differ in a larger cell.", "In our tests two codes' mixing energies differed by up to 1.3 meV per atom, which here would be 0.05 eV in the interaction parameter.", "r²SCAN+U can choose the wrong magnetic order for an end member, or give one to a crystal that really has none.", "The cell holds only 4 Ni atoms, so it is a rough stand-in for a random alloy.", "The distances are means over each shared site's 4 nearest atoms.", "The formation energy is relative to hcp Zn, Ni's fitted energy, Cr's fitted energy and O₂'s fitted energy."], "caution": "Some of these results are doubtful; see the notes after them.", "structure": {"origin_choice": 2, "cell": {"a": 8.332}, "sites": [[{"Zn": 0.75, "Ni": 0.25}, "8a", 0.125, 0.125, 0.125], ["Cr", "16d", 0.5, 0.5, 0.5], ["O", "32e", 0.2612, 0.2612, 0.2612]], "relaxed_in": "r²SCAN+U", "starting_structure": "one between the relaxed ZnCr2O4 and NiCr2O4, both begun in the structure of ZnCr2O4, which is a measured one from the Crystallography Open Database"}, "values": {"band_gap_eV": 3.9, "mixing_energy_meV_per_atom": 0.9, "interaction_parameter_eV_per_shared_site": 0.033, "formation_energy_eV_per_atom": -2.202, "net_spin_moment_μB_per_atom": 0.0, "mean_sizes_of_spin_moments_in_atomic_spheres_μB": {"Ni": 1.67, "Cr": 2.43}, "density_g_per_cm3": 5.32, "volume_Å3_per_atom": 10.33, "volume_above_vegards_law_percent": 0.1, "mean_nearest_neighbour_distances_Å": {"Zn–O": 1.96, "Ni–O": 1.97}}, "ground_state": {"method": "r²SCAN+U", "program": "dft", "energy_above_hull_meV_per_atom": 6}, "notes_on_the_results": {"notes": ["Those differ slightly, which adds to the error of any difference between the runs, and can by itself fail a check.", "Among measured and predicted phases the hull is of ZnCr2O4 (Fd-3m), Cr2O3 (R-3c) and NiO (Fm-3m), and lies 5 meV per atom below the end members in this structure, from which the mixing energy is taken.", "The cell's spins were started in the antiferromagnetic order that was found for ZnCr2O4, with its ions' orbitals filled as in the end members. No other start was tried, so a lower state may exist, and a real alloy's spins may be disordered. The mixing energy is taken from each end member's own lowest state, which for NiCr2O4 is antiferromagnetic.", "ZnCr2O4 has no spin on some or all of the sites of Ni, whose spins were started in both directions, which needn't be their own order.", "The structure is the supercell's average, in ZnCr2O4's symmetry, and the atoms lie up to 0.05 Å from its sites. A learned potential took the relaxation's first steps, and DFT finished it."]}, "run_times": {"this_property": ["r²SCAN+U single point, 8 runs: from 5 s (14 atoms, 4×4×4 k-mesh, light settings) to 15 s (28 atoms, 32 k-points, spin-polarised, light settings) on 4 vCPUs (AMD EPYC), summing to 78 s.", "r²SCAN+U single point (28 atoms, 150 k-points, spin-polarised): 15 s on 16 vCPUs (AMD EPYC).", "r²SCAN+U relaxation, 2 runs (14 atoms, 4×4×4 k-mesh, spin-polarised, 5 steps): 13 to 15 s each on 4 vCPUs (AMD EPYC).", "r²SCAN+U relaxation, 2 runs (28 atoms, 36 k-points, spin-polarised, 5 steps): 12 to 18 s each on 16 vCPUs (AMD EPYC).", "r²SCAN+U single point with band energies, 3 runs (28 atoms, 150 k-points, spin-polarised): from 30 s (bands at 19 k-points) to 41 s (bands at 65 k-points) on 16 vCPUs (AMD EPYC), summing to 1.7 min.", "The learned potential PET-OMat, first guess at the structure, which DFT may not use (14 atoms): 11 s on 4 vCPUs (AMD EPYC).", "r²SCAN+U single point (14 atoms, 4×4×4 k-mesh, spin-polarised): 15 s on 4 vCPUs (AMD EPYC).", "r²SCAN+U search for the lowest filling of the orbitals, 3 runs (spin-polarised, light settings): from 82 s (28 atoms, 8 k-points) to 3.4 min (14 atoms, 16 k-points) on 4 vCPUs (AMD EPYC), summing to 6.5 min.", "r²SCAN+U single point, 33 runs: from 10 s (14 atoms, 4×4×4 k-mesh, light settings) to 52 s (28 atoms, 36 k-points, spin-polarised, light settings) on 4 vCPUs (AMD EPYC), summing to 13 min.", "r²SCAN+U single point, 5 runs (spin-polarised): from 12 s (28 atoms, 36 k-points, light settings) to 23 min (112 atoms, 60 k-points) on 16 vCPUs (AMD EPYC), summing to 25 min.", "r²SCAN+U relaxation (14 atoms, 4×4×4 k-mesh, spin-polarised, 6 steps): 46 s on 4 vCPUs (AMD EPYC).", "r²SCAN+U relaxation, 7 runs (spin-polarised): from 20 s (14 atoms, 4×4×4 k-mesh, 6 steps) to 5.8 min (112 atoms, 12 k-points, 3 steps) on 16 vCPUs (AMD EPYC), summing to 9.7 min.", "r²SCAN+U single point with band energies, 4 runs (spin-polarised): from 32 s (28 atoms, 144 k-points, bands at 23 k-points) to 25 min (112 atoms, 60 k-points, bands at 48 k-points) on 16 vCPUs (AMD EPYC), summing to 48 min.", "The learned potential PET-OMat, relaxations of the shaken end members, with the choice of their supercell (112 atoms): 60 s on 4 vCPUs (AMD EPYC).", "icet and the learned potential PET-OMat, search for a special quasirandom structure, and its relaxation to start DFT from (112 atoms): 43 s on 4 vCPUs (AMD EPYC).", "r²SCAN+U relaxation, unconverged (112 atoms, 12 k-points, spin-polarised, 6 steps): 15 min on 16 vCPUs (AMD EPYC).", "HSE06 single point (112 atoms, 4 k-points, spin-polarised): 3.9 min on 32 vCPUs (AMD EPYC).", "Together these used 30 vCPU-hours.", "Its runs, timed or not, include those on its pure end members."]}}